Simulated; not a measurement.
{"material": "amorphous Y₂O₃ on SiGe", "family": "amorphous insulators on silicon, germanium and other cubic channels", "design": {"channel": "SiGe", "host": "Y", "guest": null, "share": 0.3, "nitrogen": 0}, "what": "one periodic stack of partly crystallised Y₂O₃ and SiGe(001), with two interfaces", "formula": "Y46Ge44O85Si44", "method": "A stack is periodic, with two abrupt interfaces on SiGe(001), and has no native oxide, interlayer, hydrogen or fixed charge. The insulator has just enough extra anions to take the electrons of the faces' cut bonds. The channel is an unstrained, ordered cell of eight atoms, and not a random alloy. The insulator was melted and quenched between the faces by the learned potential PET-MAD, with every mass set to 25 u, under restraints that keep the channel whole, its back bonds free of anions, the anions apart and the film unpolarised. Then r²SCAN relaxed it for up to about eight steps at one k-point, with the channel's inner planes held, and lined up the two sides by the potentials at their atoms. The insulator's edges are medians over 6 cells of the glass alone, which PET-MAD quenched and r²SCAN relaxed. They are from PBE0 with 1/ε∞ of exact exchange, in one snapshot of PET-MAD's zero-point and 300 K vibrations. The channel's edges are HSE06's at r²SCAN's lattice, with the valence edge raised as spin–orbit coupling raises r²SCAN's. The code is our DFT code, but for the channel's lattice and spin–orbit shift and the glass's ε∞, which are VASP's.", "check_against_measurements": {"summary": "This method failed its check, against internal photoemission from one group on 12 channels and photoemission from seven groups on silicon. Between channels, a change in the insulator's conduction edge over the channel's valence edge was 0.68 eV off (root mean square), where 0.5 was allowed and predicting no change gives 0.70. A change of insulator was 0.69 eV off for electrons, against 0.64, and 0.87 for holes, against 0.92. Without silica, both were about twice as far off as predicting no change. Against internal photoemission, the conduction edges of insulators other than silica lay 0.5 eV too low on silicon, on average, and 0.5 eV too high on germanium. Barriers for holes were 0.7 eV too high on average, and Al₂O₃'s and HfO₂'s on silicon 0.9 to 2.3 eV too high. Nine of the alloy channels weren't compared, SiGe among them. The channel's gap, which the barrier for electrons subtracts, is unchecked, as are the density, the permittivity and the bonds.", "properties": {}}, "caveats": ["The potential feels no long-range field, and it sets where the ions near the interface end up, and so the interface's dipole. Melting eight pairs again in r²SCAN moved their mean barriers by up to 0.7 eV, and the standard errors leave that out.", "A stack has a gap if r²SCAN gives it over 0.3 eV at its one k-point. The others are averaged in, and the mean is unsound if they are the majority.", "By our own rule, a cell is partly crystallised if its cations' strongest Bragg peak is over half a perfect crystal's. Glassy ones have 0.15 to 0.4 of it, and some lie between.", "The hybrid's gaps of these glasses can miss those of real films by about 2 eV either way. Silica's is 9.9 eV against a measured 8.9 (Afanas'ev and Stesmans, 2000)."], "this_stack": {"electron_barrier_ev": 1.946, "hole_barrier_ev": 2.637, "r2scan_gap_at_one_k_point_ev": 0.695}, "mean_of_all_stacks": {"electron_barrier_ev": 1.813, "hole_barrier_ev": 2.77, "percent_with_a_gap": 100.0}, "partly_crystallised": true, "strongest_bragg_peak_of_the_cations": 0.546, "mean_atom_of_the_channel_faces": {"bonds_to_insulator_anions": 2.062, "bonds_to_insulator_cations": 0.0, "bonds_along_the_face": 0.0, "share_with_under_four_bonds": 0.0}, "largest_force_left_ev_angstrom": 0.127, "quench_ps": 13.8, "structure_from_learned_potential": {"lattice_angstrom": [[11.106, 0.0, 0.0], [0.0, 11.106, 0.0], [0.0, 0.0, 31.908]], "sites_fractional": [["Si", 0.0151, 0.0478, 0.437], ["Ge", 0.2363, 0.2451, 0.4275], ["Si", 0.0012, 0.4838, 0.4371], ["Ge", 0.2624, 0.7698, 0.4331], ["Si", 0.4859, 0.9697, 0.4356], ["Ge", 0.7696, 0.2924, 0.4355], ["Si", 0.5636, 0.5426, 0.4588], ["Ge", 0.7506, 0.7357, 0.4444], ["Si", 0.1133, 0.3752, 0.3863], ["Ge", 0.3923, 0.1248, 0.3929], ["Si", 0.1177, 0.8941, 0.3945], ["Ge", 0.3804, 0.6058, 0.3957], ["Si", 0.6188, 0.4092, 0.3966], ["Ge", 0.8704, 0.1358, 0.3918], ["Si", 0.6172, 0.8537, 0.3941], ["Ge", 0.8937, 0.6318, 0.3963], ["Si", 0.9972, 0.247, 0.3458], ["Ge", 0.2523, 0.0062, 0.3491], ["Si", 0.0083, 0.7573, 0.3502], ["Ge", 0.245, 0.5023, 0.347], ["Si", 0.5113, 0.2609, 0.351], ["Ge", 0.7408, 0.9938, 0.3511], ["Si", 0.4958, 0.7389, 0.349], ["Ge", 0.7551, 0.5119, 0.3503], ["Si", 0.1223, 0.125, 0.3046], ["Ge", 0.3778, 0.375, 0.3046], ["Si", 0.1223, 0.625, 0.3046], ["Ge", 0.3778, 0.875, 0.3046], ["Si", 0.6223, 0.125, 0.3046], ["Ge", 0.8778, 0.375, 0.3046], ["Si", 0.6223, 0.625, 0.3046], ["Ge", 0.8778, 0.875, 0.3046], ["Si", 0.0027, 0.0, 0.261], ["Ge", 0.2472, 0.25, 0.261], ["Si", 0.0027, 0.5, 0.261], ["Ge", 0.2472, 0.75, 0.261], ["Si", 0.5027, 0.0, 0.261], ["Ge", 0.7472, 0.25, 0.261], ["Si", 0.5027, 0.5, 0.261], ["Ge", 0.7472, 0.75, 0.261], ["Si", 0.1223, 0.375, 0.2175], ["Ge", 0.3778, 0.125, 0.2175], ["Si", 0.1223, 0.875, 0.2175], ["Ge", 0.3778, 0.625, 0.2175], ["Si", 0.6223, 0.375, 0.2175], ["Ge", 0.8778, 0.125, 0.2175], ["Si", 0.6223, 0.875, 0.2175], ["Ge", 0.8778, 0.625, 0.2175], ["Si", 0.0027, 0.25, 0.174], ["Ge", 0.2472, 0.0, 0.174], ["Si", 0.0027, 0.75, 0.174], ["Ge", 0.2472, 0.5, 0.174], ["Si", 0.5027, 0.25, 0.174], ["Ge", 0.7472, 0.0, 0.174], ["Si", 0.5027, 0.75, 0.174], ["Ge", 0.7472, 0.5, 0.174], ["Si", 0.1223, 0.125, 0.1305], ["Ge", 0.3778, 0.375, 0.1305], ["Si", 0.1223, 0.625, 0.1305], ["Ge", 0.3778, 0.875, 0.1305], ["Si", 0.6223, 0.125, 0.1305], ["Ge", 0.8778, 0.375, 0.1305], ["Si", 0.6223, 0.625, 0.1305], ["Ge", 0.8778, 0.875, 0.1305], ["Si", 0.0024, 0.0022, 0.0871], ["Ge", 0.2448, 0.2499, 0.0868], ["Si", 0.0007, 0.505, 0.087], ["Ge", 0.2464, 0.7477, 0.0884], ["Si", 0.5057, 0.0033, 0.0859], ["Ge", 0.7498, 0.2475, 0.0842], ["Si", 0.514, 0.4947, 0.0881], ["Ge", 0.744, 0.7534, 0.0838], ["Si", 0.1229, 0.3826, 0.0446], ["Ge", 0.3842, 0.1344, 0.0435], ["Si", 0.1158, 0.8703, 0.0454], ["Ge", 0.3995, 0.6347, 0.0506], ["Si", 0.6268, 0.3758, 0.0394], ["Ge", 0.8964, 0.1354, 0.0407], ["Si", 0.6316, 0.8956, 0.0384], ["Ge", 0.8809, 0.6278, 0.0411], ["Si", 0.0024, 0.2768, 0.9957], ["Ge", 0.2599, 0.9866, 0.0069], ["Si", 0.9743, 0.7751, 0.9974], ["Ge", 0.2771, 0.4989, 0.0112], ["Si", 0.4792, 0.277, 0.9978], ["Ge", 0.7864, 0.0095, 0.9911], ["Si", 0.4872, 0.7786, 0.0038], ["Ge", 0.7791, 0.4814, 0.9951], ["O", 0.304, 0.7279, 0.8123], ["O", 0.3627, 0.8561, 0.9946], ["Y", 0.6022, 0.6269, 0.9095], ["O", 0.2421, 0.5644, 0.9624], ["Y", 0.4335, 0.8043, 0.5205], ["Y", 0.9182, 0.635, 0.8997], ["O", 0.3706, 0.376, 0.9877], ["O", 0.8891, 0.3627, 0.9779], ["O", 0.4254, 0.0193, 0.6271], ["O", 0.0297, 0.8164, 0.5496], ["Y", 0.2522, 0.7134, 0.7477], ["Y", 0.4592, 0.5522, 0.6928], ["O", 0.387, 0.6252, 0.5502], ["Y", 0.0764, 0.4894, 0.8218], ["Y", 0.295, 0.1933, 0.8141], ["O", 0.7496, 0.266, 0.776], ["Y", 0.1166, 0.9926, 0.7185], ["Y", 0.1487, 0.0856, 0.8985], ["O", 0.5538, 0.8892, 0.7906], ["Y", 0.435, 0.8716, 0.847], ["O", 0.1593, 0.998, 0.6425], ["Y", 0.0804, 0.6199, 0.547], ["Y", 0.8106, 0.7672, 0.5584], ["O", 0.257, 0.0108, 0.8416], ["Y", 0.6274, 0.6723, 0.7868], ["Y", 0.7571, 0.4063, 0.8243], ["O", 0.2681, 0.3265, 0.4734], ["O", 0.561, 0.0004, 0.4768], ["O", 0.89, 0.5902, 0.5451], ["Y", 0.991, 0.288, 0.6306], ["Y", 0.7455, 0.0317, 0.5054], ["O", 0.4718, 0.6878, 0.7431], ["O", 0.8057, 0.9654, 0.5655], ["O", 0.3623, 0.9495, 0.7082], ["O", 0.3886, 0.2943, 0.7185], ["O", 0.231, 0.7349, 0.4886], ["O", 0.6118, 0.1829, 0.6483], ["Y", 0.8704, 0.4339, 0.7253], ["Y", 0.5557, 0.3199, 0.7572], ["O", 0.2885, 0.8036, 0.89], ["O", 0.9334, 0.0629, 0.7303], ["O", 0.9133, 0.4502, 0.8712], ["Y", 0.1966, 0.3623, 0.7327], ["O", 0.808, 0.5678, 0.7877], ["Y", 0.55, 0.8765, 0.722], ["O", 0.0937, 0.8554, 0.77], ["O", 0.5936, 0.8071, 0.5677], ["O", 0.3104, 0.2295, 0.8852], ["O", 0.2024, 0.9826, 0.9558], ["O", 0.5695, 0.4738, 0.8028], ["O", 0.0055, 0.6827, 0.8401], ["O", 0.8217, 0.3179, 0.6719], ["O", 0.5211, 0.7167, 0.9604], ["O", 0.8981, 0.3889, 0.4579], ["O", 0.4572, 0.7245, 0.654], ["Y", 0.1318, 0.2745, 0.5243], ["Y", 0.9536, 0.1619, 0.7909], ["Y", 0.3089, 0.8602, 0.6478], ["O", 0.5065, 0.4369, 0.4877], ["Y", 0.8891, 0.2745, 0.9058], ["O", 0.3026, 0.9182, 0.5538], ["Y", 0.7771, 0.1126, 0.6879], ["O", 0.8988, 0.7973, 0.6237], ["Y", 0.0896, 0.6031, 0.6741], ["O", 0.0601, 0.2288, 0.9521], ["O", 0.1623, 0.158, 0.7595], ["O", 0.0242, 0.9303, 0.8849], ["O", 0.0846, 0.5344, 0.474], ["O", 0.0147, 0.1951, 0.8612], ["O", 0.5247, 0.2203, 0.9553], ["Y", 0.3862, 0.5478, 0.8335], ["O", 0.7026, 0.5852, 0.4681], ["O", 0.4644, 0.4633, 0.6298], ["Y", 0.3133, 0.5258, 0.491], ["O", 0.1876, 0.2703, 0.6221], ["O", 0.6813, 0.9286, 0.6679], ["O", 0.5699, 0.0164, 0.8682], ["O", 0.6103, 0.1085, 0.5495], ["Y", 0.9333, 0.7157, 0.7673], ["O", 0.5315, 0.693, 0.85], ["Y", 0.8278, 0.9417, 0.8841], ["O", 0.7136, 0.2779, 0.8753], ["Y", 0.6423, 0.0631, 0.8021], ["O", 0.7338, 0.7759, 0.74], ["O", 0.7573, 0.54, 0.9441], ["O", 0.1251, 0.1394, 0.4549], ["Y", 0.5318, 0.6353, 0.5981], ["O", 0.3668, 0.8924, 0.4535], ["O", 0.9089, 0.625, 0.7038], ["Y", 0.5369, 0.275, 0.5313], ["O", 0.2633, 0.3963, 0.7971], ["O", 0.7284, 0.2445, 0.4875], ["O", 0.4918, 0.2054, 0.8139], ["O", 0.145, 0.5756, 0.6108], ["O", 0.3536, 0.261, 0.5583], ["O", 0.9108, 0.1118, 0.6374], ["Y", 0.6566, 0.381, 0.6391], ["O", 0.2678, 0.5409, 0.7048], ["Y", 0.4506, 0.1303, 0.6853], ["Y", 0.143, 0.8342, 0.8387], ["Y", 0.2862, 0.4279, 0.6002], ["O", 0.8236, 0.028, 0.8237], ["O", 0.4834, 0.6613, 0.4698], ["O", 0.0929, 0.5941, 0.7618], ["Y", 0.2295, 0.7646, 0.9472], ["O", 0.7681, 0.7483, 0.8899], ["O", 0.1112, 0.0873, 0.552], ["O", 0.8741, 0.8727, 0.983], ["O", 0.7962, 0.0687, 0.9392], ["Y", 0.7759, 0.7374, 0.67], ["O", 0.6966, 0.5953, 0.6318], ["O", 0.9659, 0.3273, 0.5605], ["O", 0.0302, 0.7159, 0.9548], ["O", 0.9533, 0.0017, 0.4795], ["O", 0.0453, 0.4068, 0.688], ["O", 0.9838, 0.3569, 0.7782], ["Y", 0.2996, 0.4084, 0.917], ["O", 0.5919, 0.093, 0.7326], ["O", 0.6621, 0.3868, 0.5678], ["O", 0.7674, 0.8217, 0.4904], ["O", 0.1675, 0.7847, 0.6895], ["O", 0.2162, 0.5129, 0.8704], ["O", 0.4672, 0.4769, 0.8941], ["Y", 0.2747, 0.1023, 0.5915], ["Y", 0.5326, 0.2011, 0.8867], ["Y", 0.1411, 0.9253, 0.5128], ["O", 0.1987, 0.4543, 0.5402], ["Y", 0.8204, 0.4162, 0.5287], ["O", 0.6232, 0.4445, 0.7086], ["Y", 0.6185, 0.9976, 0.6035], ["Y", 0.986, 0.965, 0.603]]}, "structure_after_r2scan": {"lattice_angstrom": [[11.106, 0.0, 0.0], [0.0, 11.106, 0.0], [0.0, 0.0, 31.908]], "sites_fractional": [["Si", 0.0179, 0.0379, 0.4358], ["Ge", 0.2356, 0.2394, 0.4263], ["Si", 0.9995, 0.4773, 0.4378], ["Ge", 0.2719, 0.7678, 0.4306], ["Si", 0.4891, 0.9699, 0.433], ["Ge", 0.7724, 0.2832, 0.4347], ["Si", 0.5624, 0.5285, 0.4573], ["Ge", 0.7427, 0.7292, 0.441], ["Si", 0.1136, 0.3718, 0.3865], ["Ge", 0.391, 0.1229, 0.3916], ["Si", 0.1223, 0.8885, 0.394], ["Ge", 0.3784, 0.6017, 0.394], ["Si", 0.6228, 0.401, 0.3972], ["Ge", 0.873, 0.1288, 0.3914], ["Si", 0.6155, 0.85, 0.3918], ["Ge", 0.8943, 0.6293, 0.3968], ["Si", 0.9961, 0.2457, 0.3455], ["Ge", 0.2515, 0.0044, 0.3482], ["Si", 0.0077, 0.755, 0.3498], ["Ge", 0.2422, 0.5003, 0.3462], ["Si", 0.5108, 0.2602, 0.3506], ["Ge", 0.7407, 0.9915, 0.3503], ["Si", 0.4917, 0.7358, 0.3477], ["Ge", 0.7548, 0.5092, 0.3503], ["Si", 0.1223, 0.125, 0.3046], ["Ge", 0.3778, 0.375, 0.3046], ["Si", 0.1223, 0.625, 0.3046], ["Ge", 0.3778, 0.875, 0.3046], ["Si", 0.6223, 0.125, 0.3046], ["Ge", 0.8778, 0.375, 0.3046], ["Si", 0.6223, 0.625, 0.3046], ["Ge", 0.8778, 0.875, 0.3046], ["Si", 0.0027, 0.0, 0.261], ["Ge", 0.2472, 0.25, 0.261], ["Si", 0.0027, 0.5, 0.261], ["Ge", 0.2472, 0.75, 0.261], ["Si", 0.5027, 0.0, 0.261], ["Ge", 0.7472, 0.25, 0.261], ["Si", 0.5027, 0.5, 0.261], ["Ge", 0.7472, 0.75, 0.261], ["Si", 0.1223, 0.375, 0.2175], ["Ge", 0.3778, 0.125, 0.2175], ["Si", 0.1223, 0.875, 0.2175], ["Ge", 0.3778, 0.625, 0.2175], ["Si", 0.6223, 0.375, 0.2175], ["Ge", 0.8778, 0.125, 0.2175], ["Si", 0.6223, 0.875, 0.2175], ["Ge", 0.8778, 0.625, 0.2175], ["Si", 0.0027, 0.25, 0.174], ["Ge", 0.2472, 0.0, 0.174], ["Si", 0.0027, 0.75, 0.174], ["Ge", 0.2472, 0.5, 0.174], ["Si", 0.5027, 0.25, 0.174], ["Ge", 0.7472, 0.0, 0.174], ["Si", 0.5027, 0.75, 0.174], ["Ge", 0.7472, 0.5, 0.174], ["Si", 0.1223, 0.125, 0.1305], ["Ge", 0.3778, 0.375, 0.1305], ["Si", 0.1223, 0.625, 0.1305], ["Ge", 0.3778, 0.875, 0.1305], ["Si", 0.6223, 0.125, 0.1305], ["Ge", 0.8778, 0.375, 0.1305], ["Si", 0.6223, 0.625, 0.1305], ["Ge", 0.8778, 0.875, 0.1305], ["Si", 0.0037, 0.9986, 0.087], ["Ge", 0.2466, 0.2469, 0.0869], ["Si", 0.0022, 0.5021, 0.0871], ["Ge", 0.2476, 0.7456, 0.0882], ["Si", 0.5062, 0.0007, 0.0856], ["Ge", 0.751, 0.2452, 0.0845], ["Si", 0.5134, 0.4939, 0.0879], ["Ge", 0.745, 0.751, 0.0841], ["Si", 0.1231, 0.3774, 0.0444], ["Ge", 0.3811, 0.1272, 0.0426], ["Si", 0.1146, 0.8636, 0.0446], ["Ge", 0.3971, 0.6303, 0.0492], ["Si", 0.6248, 0.3697, 0.0395], ["Ge", 0.8956, 0.1295, 0.0407], ["Si", 0.6304, 0.8883, 0.0378], ["Ge", 0.8788, 0.6219, 0.0413], ["Si", 0.0021, 0.2699, 0.996], ["Ge", 0.2596, 0.9762, 0.0058], ["Si", 0.9727, 0.7657, 0.9968], ["Ge", 0.2759, 0.4924, 0.0103], ["Si", 0.4774, 0.2693, 0.9978], ["Ge", 0.7872, 0.9992, 0.9915], ["Si", 0.4871, 0.7708, 0.0023], ["Ge", 0.7782, 0.472, 0.9958], ["O", 0.2997, 0.7025, 0.8118], ["O", 0.365, 0.8502, 0.9918], ["Y", 0.5981, 0.6053, 0.9097], ["O", 0.2394, 0.5515, 0.9606], ["Y", 0.4299, 0.7855, 0.52], ["Y", 0.9161, 0.6153, 0.8994], ["O", 0.3685, 0.3676, 0.9878], ["O", 0.8866, 0.3527, 0.9783], ["O", 0.4224, 0.9927, 0.6263], ["O", 0.0243, 0.7865, 0.5478], ["Y", 0.2537, 0.6875, 0.7472], ["Y", 0.4637, 0.5313, 0.6902], ["O", 0.381, 0.6113, 0.5493], ["Y", 0.0715, 0.4669, 0.8212], ["Y", 0.2898, 0.17, 0.8142], ["O", 0.7376, 0.2298, 0.7755], ["Y", 0.1119, 0.9675, 0.7187], ["Y", 0.1439, 0.0665, 0.8977], ["O", 0.5529, 0.863, 0.7919], ["Y", 0.4323, 0.849, 0.8478], ["O", 0.1542, 0.9691, 0.6416], ["Y", 0.0636, 0.5861, 0.5506], ["Y", 0.8041, 0.7519, 0.5534], ["O", 0.251, 0.9883, 0.8412], ["Y", 0.6233, 0.6468, 0.7876], ["Y", 0.766, 0.3783, 0.8221], ["O", 0.2698, 0.3162, 0.4728], ["O", 0.5648, 0.0193, 0.4718], ["O", 0.8726, 0.5671, 0.5453], ["Y", 0.9897, 0.2624, 0.6317], ["Y", 0.7456, 0.0228, 0.504], ["O", 0.4707, 0.6639, 0.7418], ["O", 0.804, 0.9492, 0.5636], ["O", 0.3616, 0.9215, 0.7078], ["O", 0.3831, 0.2553, 0.7206], ["O", 0.238, 0.7266, 0.4846], ["O", 0.61, 0.1536, 0.6481], ["Y", 0.863, 0.4099, 0.7244], ["Y", 0.5495, 0.2948, 0.7588], ["O", 0.2838, 0.78, 0.8895], ["O", 0.9294, 0.0363, 0.7302], ["O", 0.9091, 0.4303, 0.8717], ["Y", 0.2012, 0.3332, 0.7315], ["O", 0.8025, 0.5443, 0.7857], ["Y", 0.5528, 0.853, 0.7234], ["O", 0.0919, 0.8302, 0.7692], ["O", 0.5935, 0.7813, 0.5663], ["O", 0.3037, 0.2091, 0.8843], ["O", 0.2017, 0.9709, 0.9546], ["O", 0.5662, 0.4498, 0.8029], ["O", 0.0012, 0.6587, 0.8381], ["O", 0.8183, 0.2926, 0.6708], ["O", 0.522, 0.7073, 0.959], ["O", 0.8963, 0.3815, 0.4574], ["O", 0.4475, 0.695, 0.6496], ["Y", 0.1384, 0.2525, 0.5238], ["Y", 0.9471, 0.134, 0.7915], ["Y", 0.3064, 0.8346, 0.648], ["O", 0.5076, 0.4236, 0.4876], ["Y", 0.882, 0.2547, 0.9072], ["O", 0.2978, 0.8985, 0.5521], ["Y", 0.7732, 0.0876, 0.6886], ["O", 0.8847, 0.7733, 0.6195], ["Y", 0.0885, 0.5728, 0.6772], ["O", 0.0594, 0.2211, 0.9523], ["O", 0.1512, 0.1353, 0.7604], ["O", 0.0225, 0.9058, 0.8849], ["O", 0.0808, 0.5248, 0.4759], ["O", 0.0029, 0.1699, 0.8624], ["O", 0.52, 0.2131, 0.9546], ["Y", 0.3814, 0.5236, 0.8347], ["O", 0.7005, 0.5801, 0.4645], ["O", 0.4579, 0.4345, 0.6279], ["Y", 0.3088, 0.5157, 0.4913], ["O", 0.1873, 0.2421, 0.6253], ["O", 0.678, 0.9033, 0.6673], ["O", 0.5633, 0.9964, 0.8685], ["O", 0.6077, 0.0913, 0.5495], ["Y", 0.9289, 0.6911, 0.7667], ["O", 0.5257, 0.6692, 0.8503], ["Y", 0.8276, 0.9217, 0.8855], ["O", 0.7107, 0.2539, 0.8735], ["Y", 0.6391, 0.0406, 0.8033], ["O", 0.7304, 0.7496, 0.7392], ["O", 0.7559, 0.5263, 0.9443], ["O", 0.1238, 0.1345, 0.4533], ["Y", 0.5291, 0.6069, 0.5956], ["O", 0.3772, 0.8864, 0.4522], ["O", 0.9046, 0.5992, 0.7023], ["Y", 0.5277, 0.253, 0.5289], ["O", 0.2556, 0.3716, 0.7964], ["O", 0.7315, 0.2328, 0.4867], ["O", 0.4854, 0.1801, 0.8142], ["O", 0.1304, 0.5374, 0.6132], ["O", 0.3402, 0.2344, 0.5561], ["O", 0.9085, 0.0859, 0.638], ["Y", 0.6502, 0.352, 0.6388], ["O", 0.2717, 0.5113, 0.7042], ["Y", 0.4497, 0.0996, 0.6855], ["Y", 0.14, 0.8106, 0.8381], ["Y", 0.2785, 0.4005, 0.6015], ["O", 0.8206, 0.9998, 0.8238], ["O", 0.4809, 0.6462, 0.4696], ["O", 0.089, 0.5671, 0.7595], ["Y", 0.2264, 0.7521, 0.9475], ["O", 0.7663, 0.7284, 0.8889], ["O", 0.1064, 0.0639, 0.5516], ["O", 0.8744, 0.8636, 0.9807], ["O", 0.7953, 0.0579, 0.9393], ["Y", 0.7713, 0.712, 0.6686], ["O", 0.6789, 0.565, 0.6377], ["O", 0.9698, 0.3106, 0.5611], ["O", 0.0272, 0.7021, 0.9549], ["O", 0.9572, 0.9875, 0.4781], ["O", 0.0407, 0.376, 0.6909], ["O", 0.9541, 0.335, 0.7839], ["Y", 0.2911, 0.3864, 0.9181], ["O", 0.5899, 0.0603, 0.7325], ["O", 0.6542, 0.3628, 0.5673], ["O", 0.7583, 0.8174, 0.4868], ["O", 0.1653, 0.756, 0.6893], ["O", 0.2097, 0.4878, 0.8702], ["O", 0.4594, 0.4553, 0.8949], ["Y", 0.2688, 0.0742, 0.5917], ["Y", 0.5282, 0.1829, 0.8865], ["Y", 0.135, 0.8988, 0.5121], ["O", 0.198, 0.4357, 0.5407], ["Y", 0.8162, 0.3885, 0.53], ["O", 0.6164, 0.4105, 0.7081], ["Y", 0.6174, 0.9762, 0.6031], ["Y", 0.9803, 0.9402, 0.6021]]}, "definitions": "The barrier for holes is the channel's valence edge less the insulator's, and that for electrons is the insulator's conduction edge less the channel's. By our own rule, the glass's valence edge passes over one filled level for every 20 anions, which in oxides usually puts it 0.2 to 0.7 eV under the highest, and with nitrogen can put it further. Its conduction edge passes over up to as many empty levels that are spread over fewer than ten atoms.", "run_times": ["r²SCAN and HSE06 on the channel's crystal in our DFT code (8 atoms): 40 s on 16 vCPUs (AMD EPYC).", "melt, quench and vibrations of the glass with PET-MAD, 6 runs (100 atoms): 794 to 1,457 s each on 4 vCPUs (AMD EPYC, Intel Xeon).", "r²SCAN relaxation of the glass in our DFT code, 6 runs (100 atoms): 71 to 793 s each on 16 vCPUs (AMD EPYC, Intel Xeon).", "levels of the glass in our DFT code, once with HSE06 and twice with dielectric-dependent PBE0, 6 runs (100 atoms): 268 to 374 s each on 16 vCPUs (AMD EPYC, Intel Xeon).", "melt and quench of the insulator on the channel with PET-MAD, 10 runs (219 atoms): 549 to 1,257 s each on 16 vCPUs (AMD EPYC, Intel Xeon).", "r²SCAN relaxation of the stack in our DFT code, 10 runs (219 atoms): 141 to 454 s each on 16 vCPUs (AMD EPYC, Intel Xeon)."]}